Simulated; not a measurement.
{"formula": "Ba2RuIrSi2", "space_group": "P-4m2", "property": "Bader charges", "method": {"name": "r²SCAN+rVV10, with Bader's analysis of the density", "program": "our DFT code", "known_error": "In our tests on over 100 crystals, our DFT code's and VASP's mean charges of an element differed by 0.01 e in the median, and by about 0.3 e at most, in perchlorates, where our DFT code's match a calculation with all the electrons."}, "notes": ["A Bader charge is not an oxidation state: in a salt it's usually smaller, and in an alloy it also counts how the atoms share the space.", "Our own script averages the atoms' charges, and gives any maximum of the density on a bond between two like atoms of a non-metal or metalloid to those atoms.", "Electrons between the atoms, as in an electride, count as an atom's unless the density has a maximum there.", "The values leave out spin–orbit coupling.", "The remaining notes are on the crystal's structure and ground state.", "r²SCAN+rVV10 can give a metal moments that are too large, or that the real one lacks, and can choose the wrong order."], "structure": {"cell": {"a": 4.198, "c": 9.465}, "sites": [["Ba", "2g", 0, 0.5, 0.2906], ["Ru", "1a", 0, 0, 0], ["Ir", "1b", 0.5, 0.5, 0], ["Si", "2g", 0, 0.5, 0.8828]], "relaxed_in": "r²SCAN+rVV10", "starting_structure": "a calculated one from the Open Quantum Materials Database"}, "values": {"mean_charges_e": {"Ba": 1.04, "Ru": -0.88, "Ir": -1.73, "Si": 0.27}, "mean_basin_volumes_Å3": {"Ba": 38.3, "Ru": 19.8, "Ir": 23.6, "Si": 23.4}}, "ground_state": {"method": "r²SCAN+rVV10", "program": "our DFT code", "energy_above_hull_meV_per_atom": 0, "magnetic_order": "ferromagnetic", "kind_of_order_is_decided_in_this_method": false}, "run_times": {"this_property": ["Our DFT code, r²SCAN+rVV10 single point with Bader charges (6 atoms, 576 k-points, spin-polarised): 97 s on 4 vCPUs (AMD EPYC)."]}}